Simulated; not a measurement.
{"formula": "DyCo2In", "space_group": "Pmma", "property": "altermagnetism and spin splitting", "method": {"name": "r²SCAN", "program": "our DFT code", "known_error": "Its classing of a given order agreed with a second analysis for all 137 antiferromagnets in our tests, so it is as sure as the calculated order and structure."}, "notes": ["The class leaves out the moments of the 4f electrons that are held in the core, and so holds only while those have no order of their own.", "The remaining notes are on the crystal's structure and ground state.", "Dy is calculated as trivalent, with its 4f electrons held in the core, so their moment and levels are left out. Its PAW file is pslibrary's, regenerated with an added f projector that was set by agreement with VASP.", "r²SCAN puts the magnetic metals Cr, Fe and Co too low in energy beside many of their compounds, so one that has been made can seem unstable, most of all where that element is among its competing phases.", "r²SCAN can give a metal moments that are too large, or that the real one lacks, and can choose the wrong order."], "caution": "The crystal's structure or ground state is in some doubt; see the notes after the results.", "values": {"is_altermagnet_without_4f_moments": false, "largest_spin_moment_within_a_sphere_without_4f_moments_μB": 1.9, "best_other_order_less_best_altermagnet_meV_per_magnetic_atom": -232}, "structure": {"cell": {"a": 4.97, "b": 3.989, "c": 7.26}, "sites": [["Dy", "2e", 0.25, 0, 0.2893], ["Co", "2b", 0, 0.5, 0], ["Co", "2e", 0.25, 0, 0.917], ["In", "2f", 0.25, 0.5, 0.6476]], "relaxed_in": "r²SCAN", "starting_structure": "a calculated one from the Materials Project"}, "ground_state": {"method": "r²SCAN", "program": "our DFT code", "energy_above_hull_meV_per_atom": 9, "magnetic_order_without_4f_moments": "antiferromagnetic", "kind_of_order_is_decided_in_this_method": false}, "notes_on_the_results": {"notes": ["In the calculated order, spins are parallel out to 6.37 Å, and opposed in all of the Co2–Co2 pairs at 6.55 Å and in none of the Co1–Co2 pairs at 6.55 Å. An element's sites are numbered as they come in the structure. The real crystal's pattern can be another.", "It isn't an altermagnet, since a translation takes one spin's atoms to the other's, which makes the two spins' bands the same at every k-point. Of the orders that were searched, the best altermagnet lies 232 meV per Co higher. That compares the best order of each sort on the structure and k-points of the search's rougher runs, and so leaves out what each gains by relaxing.", "The remaining notes are on the crystal's structure and ground state.", "The magnetic order is undecided, since the lowest states are too close to rank with confidence."]}}